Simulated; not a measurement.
{"formula": "Cu5Al3", "space_group": "Cmmm", "property": "orbital make-up of the electronic states", "method": {"name": "r²SCAN, with Löwdin's projections of the states", "program": "our DFT code", "known_error": "In our tests on 61 crystals, our DFT code and VASP agreed within 0.05 eV on a centre and 1 point on a share nine times in ten, but another choice of orbitals often changes a share by 10 to 60% of itself, and typically moves a centre by 0.1 eV, or by 0.3 for an early metal's d and 0.7 for a metal's p."}, "notes": ["Our DFT code projects the states on free atoms' orbitals, made orthogonal by Löwdin's method, and our own script averages over energy, so counts and shares are approximate.", "A shell's centre is the mean energy of the middle 80% of its filled states, over all its element's atoms, and its marks are the means around their 10% and 90% points. Its count includes its share of the bonds, so a formally empty shell has one too.", "Energies are from the Fermi level, and states are counted down to −12 eV, or −17 for Al 3p. A shell may have gaps between its marks, so its centre is a mean and needn't be a level. Weight in a distant band can pull a mark far out, and the centre too.", "Densities of states are of both spins, and are converged to about 5%, except beside narrow peaks and in dips. Those at the Fermi level are averaged over about 0.1 eV, so beside a steep edge they take in its tail.", "The rest of the states lies in shells that aren't named, such as most elements' outer s, or in no orbital, as between the atoms. Most metals' empty p shells aren't projected on, so their neighbours' counts and shares take in part of that weight."], "structure": {"cell": {"a": 5.983, "b": 8.163, "c": 4.083}, "sites": [["Cu", "2a", 0, 0, 0], ["Cu", "4e", 0.25, 0.25, 0], ["Cu", "4h", 0.2666, 0, 0.5], ["Al", "2b", 0.5, 0, 0], ["Al", "4j", 0, 0.2361, 0.5]], "relaxed_in": "r²SCAN", "starting_structure": "a calculated one from the Alexandria database"}, "values": {"filled_shells": {"Cu 3d": {"electrons_per_atom": 9.7, "centre_eV": -3.94, "lower_mark_eV": -5.2, "upper_mark_eV": -2.7}, "Al 3p": {"electrons_per_atom": 2.7, "centre_eV": -4.39, "lower_mark_eV": -8.4, "upper_mark_eV": -0.9}}, "states_at_the_fermi_level_per_eV_per_atom": 0.18, "mean_states_per_eV_per_atom_in_ranges_from_the_fermi_level": {"−1.5 to 0 eV": 0.27, "−0.3 to 0 eV": 0.2, "0 to 0.3 eV": 0.16, "0 to 1.5 eV": 0.19}, "shares_at_the_fermi_level_percent": {"Al 3p": 50, "Cu 3d": 19, "the rest": 31}, "states_at_the_fermi_level_per_eV_per_atom_of_its_element": {"Cu 3d": 0.054, "Al 3p": 0.24}}, "ground_state": {"method": "r²SCAN", "program": "our DFT code", "energy_above_hull_meV_per_atom": 12, "magnetic_order": "none"}, "notes_on_the_results": {"notes": ["Within 1.5 eV of the Fermi level the density of states, per eV and atom and averaged over about 0.1 eV, is highest (0.39) at the lower end of that range. Within 1.5 eV of the Fermi level it is lowest (0.15) at +0.45 eV."]}, "run_times": {"this_property": ["Our DFT code, r²SCAN single point with density of states (8 atoms, 576 k-points, 3,136-point k-mesh for the density of states): 15 s on 16 vCPUs (AMD EPYC)."]}}